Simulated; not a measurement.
{"title": "First ligand exchange, on hydroxylated monoclinic HfO₂(-111), with 2.3 terminal OH and 2.3 bridging OH per nm²: TaCl₅ binds at O–H and loses Cl as HCl", "sort": "first ligand exchange", "process": "Steps of this sort occur in a precursor's half-cycle of atomic layer deposition. These molecules and this surface are one of many combinations that were calculated for comparison, and need not be a working process.", "equation": "O–H* + TaCl₅ → O–TaCl₄* + HCl", "notation": "A star marks what is bound to the surface.", "surface": "hydroxylated monoclinic HfO₂(-111), with 2.3 terminal OH and 2.3 bridging OH per nm²", "molecules": ["TaCl₅, tantalum pentachloride", "HCl, hydrogen chloride"], "series": [{"series": "on several surfaces: TaCl₅ binds at X–H and loses Cl as HCl", "what_changes": "the surface", "here": "hydroxylated monoclinic HfO₂(-111), with 2.3 terminal OH and 2.3 bridging OH per nm²"}, {"series": "on hydroxylated monoclinic HfO₂(-111), with 2.3 terminal OH and 2.3 bridging OH per nm²: MCl₅ binds at O–H and loses Cl as HCl", "what_changes": "the central atom M", "here": "Ta"}, {"series": "on hydroxylated monoclinic HfO₂(-111), with 2.3 terminal OH and 2.3 bridging OH per nm²: TaL₅ binds at O–H and loses L as HL", "what_changes": "the ligand L", "here": "Cl"}], "method": {"slab": "The slab was cut from the bulk crystal, with 3 trilayers, of which the lowest is held. Water was split on it, at places that were sought with the learned potential PET-MAD and ranked in r²SCAN+rVV10. Its back has the same ending, which is held too. The cell has r²SCAN+rVV10's own lattice constants. A terminal OH can lean over to bridge two Hf at almost no change of energy, so an adsorbate can move it. On the like face of ZrO₂ every OH is bridging. For this record DFT relaxed all but the 45 held atoms of the slab's 126 (Hf₃₆H₁₂O₇₈), in a periodic cell of 11.87 by 12.09 Å at 114° (1.31 nm²) that is 27.5 Å high.", "dft": "Plane-wave PAW DFT in our DFT code, with a cutoff of 540 eV (around which the plane waves fade out), the Γ point alone, Gaussian smearing of 0.01 eV and a dipole correction. Each gas is one molecule in a box, at the same cutoff. Structures were converged on r²SCAN+rVV10's own forces, to 0.03 eV/Å unless a doubt says otherwise, by our optimiser, in which a learned potential only chooses the next point. Each energy is then a single point with a search for lower electronic states, magnetic ones included. The values in HSE06-D3(BJ), rev-vdW-DF2, RPBE and ωB97M-V are such single points on r²SCAN+rVV10's structures, and not those methods' own minima or saddles. RPBE has no dispersion term, so can put a state that dispersion binds, as it does a large adsorbed molecule, far too high.", "search": "Paths were searched with the potential PET-MAD (PET-MAD-S 1.6, learned from r²SCAN without spin), with D3(BJ) added. From 26 choices of reacting atoms it relaxed 224 poses with the bonds half made, tried to climb from 39 of them to saddles, and drove the bonds from 20 other starts, and found 14 paths, repeats included. The choices were of these sorts: at an OH bonded to one Hf, with that group's own hydrogen; at an OH bonded to two Hf, with that group's own hydrogen; at an OH bonded to two Hf, with the proton of a neighbour, an OH bonded to one Hf; at an OH bonded to one Hf, with the proton of a neighbour, an OH bonded to two Hf; at an O atom bonded to three Hf, with the proton of a neighbour, an OH bonded to two Hf; at an O atom bonded to three Hf, with the proton of a neighbour, an OH bonded to one Hf; at an OH bonded to one Hf, with that group's own hydrogen, from a start that also touches an O atom bonded to three Hf; at an OH bonded to two Hf, with that group's own hydrogen, from a start that also touches an OH bonded to one Hf; and 2 more. A second learned potential made 192 further searches for saddles and relaxed 200 poses of the adsorbed gas. 5 of the lowest paths were then tried in DFT. The record gives one that runs downhill from the gas if there is one, and otherwise the lowest, preferring those without side reactions. Each saddle has a negative curvature in DFT, and was followed down on both sides. A lower path, or another reaction altogether, may exist. Any barrier between the gas and the path's start wasn't searched for in DFT.", "zero_point_terms": "They are harmonic, from the vibrations of 13 atoms at and around the reacting bonds, with all the others held. Each is for r²SCAN+rVV10's own states, and needn't suit a method whose value is between others.", "warnings": "The optimiser's points go through the program's interface for dynamics, which can warn of a trajectory's energy whenever the search jumps to an unrelated structure. A real change of electronic state at a given structure shows against its single point, and is then listed as a doubt."}, "known_errors": ["This sort of step missed our check against measurements. Against 4 measured apparent activation energies, of silanes with silica's OH and of water with Al–CH₃, with zero-point terms added, r²SCAN+rVV10 was off by 0.27 eV on average (31% of their mean size), and too low in 2. On the same structures the error was 0.26 eV (30%) in HSE06-D3(BJ), 0.28 eV (33%) in rev-vdW-DF2, 0.48 eV (56%) in RPBE. Of 5 differences over 0.3 eV between those cases, r²SCAN+rVV10 had the right sign in 3, and was off by 0.45 eV (55%) on average. One reference was measured in supercritical CO₂, and one is our slope through two measured rates. No barrier of a metal precursor, or on a nitride, was checked. As a rough test of energies, one molecule's ligand exchanges in r²SCAN+rVV10 released this share of a whole cycle's measured heat, which includes the film's condensation: 72% for Al₂O₃.", "In 97 random steps of this kind, searched with one potential, a second search with twice the tries found a path more than 0.1 eV lower, or one with no barrier, in 16, where barriers averaged 0.9 eV. Three slower ones hadn't ended, and neither search can find a mechanism that wasn't among its routes.", "On our structures, mostly of non-metals, VASP's single points repeated 133 of r²SCAN+rVV10's barriers to 0.008 eV on average (1% of their mean size), and 159 reaction energies to 0.012 eV (1%). A finer k-mesh moved such values by under 0.01 eV on average (under 1%), and by 0.17 eV at most.", "Energies are electronic ones, extrapolated to no smearing, with no zero-point, thermal or entropy terms and no spin–orbit coupling. They hold for this slab and coverage, and the slab's size wasn't varied for this case."], "doubts": ["Some of these results are doubtful; see the notes after them."], "reacting_bonds": {"site_and_mechanism": "at an OH bonded to two Hf, with the proton of a neighbour, an OH bonded to one Hf", "bonds_to_form": ["H124–Cl128", "Ta127–O115"], "bonds_to_break": ["O121–H124"], "bonds_free_to_break_or_stay": ["Ta127–Cl128"]}, "outcome": "Two saddles were found on the path. The path's largest rise is from the path's start to the products apart.", "values": [{"quantity": "barrier"}, {"quantity": "saddle's energy from the gas"}, {"quantity": "reverse barrier, out of an earlier well"}, {"quantity": "largest rise", "definition": "Each method's own largest rise from one state to a later one, between the reactants and the products, among the states that it calculated. In r²SCAN+rVV10 it's from the path's start to the products apart.", "eV": {"r²SCAN+rVV10": 1.81, "HSE06-D3(BJ)": 1.92, "rev-vdW-DF2": 1.64, "RPBE": 1.24, "ωB97M-V": 1.81}, "agreement": "The slab's 4 methods with dispersion span 0.28 eV, or 15% of r²SCAN+rVV10's value.", "zero_point_term_to_add_eV": {"r²SCAN+rVV10": -0.14}}, {"quantity": "adsorption energy", "definition": "The energy of the path's start less that of the reactants apart. It's negative where the gas binds. The value includes a change of the surface's own, in which Hf97–O121 and O115–H118 parted. Only places near the reacting sites were searched.", "eV": {"r²SCAN+rVV10": -3.07, "HSE06-D3(BJ)": -3.38, "rev-vdW-DF2": -2.61, "RPBE": -1.08, "ωB97M-V": -3.26}, "agreement": "The slab's 4 methods with dispersion agree on the sign, and span 0.77 eV, or 25% of r²SCAN+rVV10's value. RPBE, without dispersion, has the same sign as r²SCAN+rVV10.", "zero_point_term_to_add_eV": {"r²SCAN+rVV10": 0.03}}, {"quantity": "reaction energy", "definition": "The energy of the products apart less that of the reactants apart. It's negative where the step releases energy. The surface after was relaxed from this path's end, and may not be in its lowest form.", "eV": null}, {"quantity": "reaction energy to the lowest product found", "definition": "The same equation's energy, to the lowest product of a separate search over sites and conformers, which a learned potential proposed and DFT relaxed. No path to that product was calculated. Its route or site, before it relaxed: at an O atom bonded to three Hf, with the proton of a neighbour, an OH bonded to one Hf.", "eV": null}, {"quantity": "reaction energy before anything leaves", "definition": "The energy of the path's end less that of the reactants apart.", "eV": null}, {"quantity": "desorption energy of what leaves", "definition": "The energy of the products apart less that of the path's end. It includes the surface's relaxation afterwards, and no barrier to it was searched for.", "eV": {"r²SCAN+rVV10": 0.68, "HSE06-D3(BJ)": 0.68, "rev-vdW-DF2": 0.58, "RPBE": 0.03, "ωB97M-V": 0.67}, "agreement": "The slab's 4 methods with dispersion agree on the sign, and span 0.10 eV, or 15% of r²SCAN+rVV10's value.", "zero_point_term_to_add_eV": {"r²SCAN+rVV10": -0.06}}], "notes": ["Where two minima follow each other on the path, the saddle between them wasn't located. They can differ in conformation or in bonding."], "states": {"about": "All of these are r²SCAN+rVV10's, unless a key names another method. An atom's number is its place in the cell, and a bonded neighbour is any atom within about 1.3 times the sum of the covalent radii, which at a saddle can be a mere contact. Energies count from the surface before the step, with any arriving gas far away. An imaginary wavenumber is from DFT's curvature along a direction that the optimiser's model gave, so its size is a lower limit. Stiff vibrations are the harmonic ones above 1300 cm⁻¹, of the atoms around the reacting bonds alone. A slab's gap and edges are those of the whole thin slab at its k-points, surface states and underside included, so they aren't the material's own. Where a molecule has no bound empty level, its LUMO is a state of its box. The dipole is the whole cell's, and is positive where its positive end is on top.", "in_order": [{"state": "the surface before the step", "is": "a minimum", "lengths_Å": {"O121–H124": 0.96}, "stiff_vibrations_per_cm": [3170, 3842], "bonded_neighbours_Å": {"O115": "H118 0.99, Hf108 2.12, Hf92 2.17", "O121": "H124 0.96, Hf97 2.03", "H124": "O121 0.96"}, "bader_charges_e": {"O115": -1.32, "O121": -1.25, "H124": 0.57}, "gap_eV": {"r²SCAN+rVV10": 4.86, "HSE06-D3(BJ)": 5.98}, "band_edges_from_the_vacuum_eV": {"r²SCAN+rVV10": {"highest_filled": -7.01, "lowest_empty": -2.15}, "HSE06-D3(BJ)": {"highest_filled": -7.74, "lowest_empty": -1.76}}, "dipole_e_Å": 0.01}, {"state": "the arriving gas", "is": "a molecule of TaCl₅", "lengths_Å": {"Ta127–Cl128": 2.27}, "bonded_neighbours_Å": {"Ta127": "Cl128 2.27, Cl130 2.27, Cl129 2.27, Cl132 2.32, Cl131 2.32", "Cl128": "Ta127 2.27"}, "bader_charges_e": {"Ta127": 2.56, "Cl128": -0.5}, "homo_lumo_gap_eV": {"r²SCAN+rVV10": 3.79, "HSE06-D3(BJ)": 4.69}}, {"state": "the path's start", "is": "a minimum", "energy_eV": -3.07, "lengths_Å": {"H124–Cl128": 2.46, "Ta127–O115": 1.88, "O121–H124": 0.97, "Ta127–Cl128": 2.6}, "stiff_vibrations_per_cm": [1585, 3659, 3797], "bonded_neighbours_Å": {"O115": "Ta127 1.88, Hf92 2.17, Hf108 2.32", "O121": "H118 0.97, H124 0.97, Hf107 2.26", "H124": "O121 0.97", "Ta127": "O115 1.88, Cl130 2.29, Cl131 2.30, Cl129 2.33, Cl132 2.52, Cl128 2.60", "Cl128": "Ta127 2.60, Hf97 2.73"}, "bader_charges_e": {"O115": -1.24, "O121": -1.22, "H124": 0.64, "Ta127": 2.7, "Cl128": -0.7, "sum over the atoms from the gas": -0.27}, "gap_eV": {"r²SCAN+rVV10": 3.04, "HSE06-D3(BJ)": 4.1}, "dipole_e_Å": -0.38, "other_bonds_since_the_reactants": "Hf97–Cl128, Hf107–O121, Hf108–Cl132 and H118–O121 formed, and Hf97–O121 and O115–H118 parted"}, {"state": "saddle 1", "is": "a saddle", "energy_eV": -2.32, "lengths_Å": {"H124–Cl128": 2.04, "Ta127–O115": 1.81, "O121–H124": 1.0, "Ta127–Cl128": 3.56}, "angles_deg": {"O121–H124–Cl128": 159, "Ta127–Cl128–H124": 140, "Cl128–Ta127–O115": 64}, "imaginary_wavenumber_per_cm": 58, "stiff_vibrations_per_cm": [1575, 3081, 3835], "bonded_neighbours_Å": {"O115": "Ta127 1.81, Hf92 2.23, Hf108 2.36", "O121": "H118 0.96, H124 1.00, Hf107 2.25", "H124": "O121 1.00", "Ta127": "O115 1.81, Cl129 2.28, Cl131 2.29, Cl130 2.31, Cl132 2.50", "Cl128": "Hf100 2.84"}, "bader_charges_e": {"O115": -1.17, "O121": -1.25, "H124": 0.64, "Ta127": 2.67, "Cl128": -0.75}, "gap_eV": {"r²SCAN+rVV10": 2.3, "HSE06-D3(BJ)": 3.25}, "dipole_e_Å": -0.07}, {"state": "intermediate 1", "is": "a minimum", "energy_eV": -2.54, "lengths_Å": {"H124–Cl128": 2.29, "Ta127–O115": 1.8, "O121–H124": 0.99, "Ta127–Cl128": 4.67}, "stiff_vibrations_per_cm": [1616, 3322, 3821], "bonded_neighbours_Å": {"O115": "Ta127 1.80, Hf92 2.25, Hf108 2.40", "O121": "H118 0.96, H124 0.99, Hf107 2.28", "H124": "O121 0.99", "Ta127": "O115 1.80, Cl129 2.28, Cl131 2.29, Cl130 2.33, Cl132 2.48", "Cl128": "Hf100 2.52"}, "bader_charges_e": {"O115": -1.16, "O121": -1.22, "H124": 0.64, "Ta127": 2.67, "Cl128": -0.73}, "gap_eV": {"r²SCAN+rVV10": 2.3, "HSE06-D3(BJ)": 3.22}, "dipole_e_Å": -0.04}, {"state": "intermediate 2", "is": "a minimum", "energy_eV": -2.36, "lengths_Å": {"H124–Cl128": 2.01, "Ta127–O115": 1.8, "O121–H124": 1.01, "Ta127–Cl128": 4.27}}, {"state": "saddle 2", "is": "a saddle", "energy_eV": -1.87, "lengths_Å": {"H124–Cl128": 1.29, "Ta127–O115": 1.8, "O121–H124": 2.74, "Ta127–Cl128": 4.88}, "angles_deg": {"O121–H124–Cl128": 135, "Ta127–Cl128–H124": 115, "Cl128–Ta127–O115": 68}, "imaginary_wavenumber_per_cm": 217, "stiff_vibrations_per_cm": [2816, 3776], "bonded_neighbours_Å": {"O115": "Ta127 1.80, Hf92 2.25, Hf108 2.41", "O121": "H118 0.96, Hf97 2.21, Hf107 2.29", "H124": "Cl128 1.29", "Ta127": "O115 1.80, Cl129 2.28, Cl131 2.30, Cl130 2.32, Cl132 2.46", "Cl128": "H124 1.29, Hf100 2.89"}, "bader_charges_e": {"O115": -1.16, "O121": -1.27, "H124": 0.36, "Ta127": 2.67, "Cl128": -0.34}, "gap_eV": {"r²SCAN+rVV10": 2.53, "HSE06-D3(BJ)": 3.55}, "dipole_e_Å": 0.08}, {"state": "the path's end", "is": "a minimum", "energy_eV": -1.94, "lengths_Å": {"H124–Cl128": 1.32, "Ta127–O115": 1.8, "O121–H124": 3.38, "Ta127–Cl128": 5.37}, "stiff_vibrations_per_cm": [2417, 3785], "bonded_neighbours_Å": {"O115": "Ta127 1.80, Hf92 2.25, Hf108 2.40", "O121": "H118 0.96, Hf97 2.19, Hf107 2.28", "H124": "Cl128 1.32", "Ta127": "O115 1.80, Cl129 2.28, Cl131 2.30, Cl130 2.32, Cl132 2.47", "Cl128": "H124 1.32, Hf100 2.92"}, "bader_charges_e": {"O115": -1.16, "O121": -1.27, "H124": 0.4, "Ta127": 2.67, "Cl128": -0.4}, "gap_eV": {"r²SCAN+rVV10": 2.51, "HSE06-D3(BJ)": 3.53}, "dipole_e_Å": 0.04}, {"state": "the surface after the step", "is": "a minimum", "lengths_Å": {"Ta127–O115": 1.8}, "stiff_vibrations_per_cm": [3783], "bonded_neighbours_Å": {"O115": "Ta127 1.80, Hf92 2.25, Hf108 2.41", "O121": "H118 0.96, Hf97 2.19, Hf107 2.29", "Ta127": "O115 1.80, Cl129 2.28, Cl131 2.30, Cl130 2.32, Cl132 2.46"}, "bader_charges_e": {"O115": -1.16, "O121": -1.27, "Ta127": 2.67}, "gap_eV": {"r²SCAN+rVV10": 2.54, "HSE06-D3(BJ)": 3.56}, "band_edges_from_the_vacuum_eV": {"r²SCAN+rVV10": {"highest_filled": -6.95, "lowest_empty": -4.41}, "HSE06-D3(BJ)": {"highest_filled": -7.66, "lowest_empty": -4.1}}, "dipole_e_Å": 0.04, "other_bonds_since_the_reactants": "Hf107–O121, Hf108–Cl132 and H118–O121 formed, and O115–H118 parted"}, {"state": "the leaving gas", "is": "a molecule of HCl", "lengths_Å": {"H124–Cl128": 1.28}, "stiff_vibrations_per_cm": [2972], "bonded_neighbours_Å": {"H124": "Cl128 1.28", "Cl128": "H124 1.28"}, "bader_charges_e": {"H124": 0.29, "Cl128": -0.29}, "homo_lumo_gap_eV": {"r²SCAN+rVV10": 7.77, "HSE06-D3(BJ)": 8.29}}]}, "structures": {"about": "Positions in Å of the reacting groups and the atoms that hold them, with the vacuum along +z. The slab is periodic in its plane, so two bonded atoms may be printed a cell apart. The minima and saddles are r²SCAN+rVV10's."}, "notes_on_the_results": {"doubts": ["By the path's start, O115–H118 parted too. The equation doesn't show that, and the energies include it.", "At saddle 2 none of the step's own bonds is clearly forming or breaking: each is either well beyond a bond's length or little changed by the unstable mode, in which H124 moves most. So it's either a very loose saddle or that of another motion on the way, such as a group's turning. Values that rest on it are this path's, and a better path may lie lower.", "This path's product lies 0.9 eV above the lowest that was found in r²SCAN+rVV10, so the rise to it is this path's alone, and the step's may be far lower."]}, "run_times": ["search for the step's paths with the learned potential PET-MAD and D3(BJ) (132 atoms): 8,526 s on 16 vCPUs (AMD EPYC).", "first guesses at the step's saddles with the learned potential PET-MAD and D3(BJ) (132 atoms): 588 s on 16 vCPUs (AMD EPYC).", "searches for saddles and their ends with a learned potential, and not DFT, 3 runs (132 atoms): 28 to 269 s each on one shared H100.", "turning groups about their bonds, with no energies: 3 s on 4 vCPUs (AMD EPYC).", "relaxations with a learned potential, and not DFT, 2 runs (130 to 132 atoms): 38 to 40 s each on one shared H100.", "checks of the proposed structures with the learned potential PET-MAD and D3(BJ), 2 runs (132 atoms): 44 to 555 s each on 8 vCPUs (AMD EPYC, Intel Xeon).", "r²SCAN+rVV10 relaxation in our DFT code, with the learned potential PET-MAD choosing the steps, 10 runs (126 to 132 atoms): 44 to 146 s each on 16 vCPUs (AMD EPYC, Intel Xeon).", "r²SCAN+rVV10 single point in our DFT code, with a search for lower electronic states, 16 runs (126 to 132 atoms): 99 to 586 s each on 16 vCPUs (AMD EPYC, Intel Xeon).", "r²SCAN+rVV10 relaxation of a molecule in our DFT code, with the learned potential PET-MAD choosing the steps, 2 runs (2 to 6 atoms): 15 to 17 s each on 8 vCPUs (AMD EPYC, Intel Xeon).", "r²SCAN+rVV10 single point of a molecule in our DFT code, with a search for lower electronic states, 2 runs (2 to 6 atoms): 24 to 27 s each on 8 vCPUs (AMD EPYC, Intel Xeon).", "r²SCAN+rVV10 search for saddles and their ends in our DFT code, with the learned potential PET-MAD choosing the steps, 3 runs (132 atoms): 570 to 10,639 s each on 16 vCPUs (AMD EPYC).", "search for the lowest product with the learned potential PET-MAD and D3(BJ) (132 atoms): 557 s on 16 vCPUs (AMD EPYC).", "rev-vdW-DF2 single point in our DFT code, with a search for lower electronic states, 3 runs (126 to 132 atoms): 54 to 120 s each on 16 vCPUs (AMD EPYC, AMD EPYC 9755, Intel Xeon).", "RPBE single point in our DFT code, with a search for lower electronic states, 3 runs (126 to 132 atoms): 48 to 69 s each on 16 vCPUs (AMD EPYC, Intel Xeon).", "HSE06-D3(BJ) single point in our DFT code, with a search for lower electronic states (130 atoms): 749 s on 16 vCPUs (Intel Xeon).", "ωB97M-V single point in our DFT code, with a search for lower electronic states (130 atoms): 4,032 s on 16 vCPUs (Intel Xeon).", "rev-vdW-DF2 single point of a molecule in our DFT code, with a search for lower electronic states, 2 runs (2 to 6 atoms): 15 to 38 s each on 8 vCPUs (AMD EPYC, Intel Xeon).", "RPBE single point of a molecule in our DFT code, with a search for lower electronic states, 2 runs (2 to 6 atoms): 9 to 23 s each on 8 vCPUs (Intel Xeon).", "HSE06-D3(BJ) single point of a molecule in our DFT code, with a search for lower electronic states, 2 runs (2 to 6 atoms): 16 to 58 s each on 8 vCPUs (Intel Xeon).", "ωB97M-V single point of a molecule in our DFT code, with a search for lower electronic states, 2 runs (2 to 6 atoms): 28 to 98 s each on 8 vCPUs (AMD EPYC, Intel Xeon).", "HSE06-D3(BJ) single point in our DFT code, with a search for lower electronic states (126 atoms): 24 s on one H200.", "ωB97M-V single point in our DFT code, with a search for lower electronic states (126 atoms): 51 s on one H200.", "rev-vdW-DF2 single points on 5 structures in our DFT code, with a search for lower electronic states (132 atoms): 326 s on 16 vCPUs (AMD EPYC).", "RPBE single points on 5 structures in our DFT code, with a search for lower electronic states (132 atoms): 290 s on 16 vCPUs (AMD EPYC).", "HSE06-D3(BJ) single points on 5 structures in our DFT code, with a search for lower electronic states (132 atoms): 3,698 s on 16 vCPUs (AMD EPYC).", "ωB97M-V single points on 5 structures in our DFT code, with a search for lower electronic states (132 atoms): 10,428 s on 16 vCPUs (AMD EPYC).", "r²SCAN+rVV10 force constants by finite differences in our DFT code, 7 runs (126 to 132 atoms): 693 to 2,489 s each on 16 vCPUs (AMD EPYC, Intel Xeon).", "r²SCAN+rVV10 force constants by finite differences in our DFT code, 2 runs (2 to 6 atoms): 22 to 253 s each on 8 vCPUs (AMD EPYC, Intel Xeon).", "HSE06-D3(BJ) single point in our DFT code, with a search for lower electronic states (132 atoms): 29 s on one H100.", "ωB97M-V single point in our DFT code, with a search for lower electronic states (132 atoms): 66 s on one H100."]}